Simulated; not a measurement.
{"formula": "Cu2GaBSe4", "space_group": "I-4", "property": "dielectric response", "method": {"name": "r²SCAN perturbation theory, at 0 K", "program": "dft"}, "notes": ["In our tests on crystals that have gaps under 1.5 eV and no Pb or Bi, the electronic permittivity was up to 40% off.", "Our six compounds of Cu had electronic permittivities 15 to 38% too high.", "The indices and the reflectance, at normal incidence, hold well below the gap and above the vibrations, and the polarisability is by Clausius and Mossotti's relation. A single permittivity is a mean over directions, and the single index and the reflectance follow from the mean electronic permittivity. The principal indices are listed lowest first, and the birefringence is their spread.", "Tensors have x along a and y in the plane of a and b, and a Born tensor is that of the atom at its site's listed position, with a row for each direction of the field. An element's sites are numbered in the structure's order.", "The listed frequencies are harmonic, at Γ and transverse, with each degenerate set given once. Stability away from Γ wasn't calculated.", "The static permittivity is for a cell that keeps its shape, so it leaves out any part from a piezoelectric strain.", "The remaining notes are on the crystal's structure and ground state.", "r²SCAN puts Cu's and Ag's filled d levels too high, so such a compound's gap is typically 0.6 to 1.1 eV too narrow, and can close."], "caution": "Some of these results are doubtful; see the notes after them.", "structure": {"cell": {"a": 5.434, "c": 10.452}, "sites": [["Cu", "2a", 0, 0, 0], ["Cu", "2c", 0, 0.5, 0.25], ["Ga", "2b", 0, 0, 0.5], ["B", "2d", 0, 0.5, 0.75], ["Se", "8g", 0.2204, 0.2728, 0.8635]], "relaxed_in": "r²SCAN", "starting_structure": "a calculated one, made by putting other elements into a structure from the Materials Project or the Crystallography Open Database and relaxing it with the learned potential PET-OMat"}, "values": {"static_permittivity": 10.9, "electronic_permittivity": 9.01, "ionic_permittivity": 1.92, "refractive_index": 3.0, "principal_refractive_indices": [2.998, 2.998, 3.011], "birefringence": 0.013, "reflectance_below_the_gap": 0.25, "electronic_polarisability_Å3_per_formula_unit": 26.8, "static_permittivity_tensor": [[10.8, 0, 0], [0, 10.8, 0], [0, 0, 11.1]], "electronic_permittivity_tensor": [[8.99, 0, 0], [0, 8.99, 0], [0, 0, 9.07]], "born_charges_e": [{"site": "Cu1", "mean": 0.78, "tensor": [[0.73, 0.16, 0], [-0.16, 0.73, 0], [0, 0, 0.87]]}, {"site": "Cu2", "mean": 0.81, "tensor": [[0.96, -0.1, 0], [0.1, 0.96, 0], [0, 0, 0.51]]}, {"site": "Ga", "mean": 2.72, "tensor": [[2.59, 0.11, 0], [-0.11, 2.59, 0], [0, 0, 2.98]]}, {"site": "B", "mean": 1.72, "tensor": [[1.71, -0.34, 0], [0.34, 1.71, 0], [0, 0, 1.74]]}, {"site": "Se", "mean": -1.51, "tensor": [[-1.69, 0.16, -0.67], [0.07, -1.3, 0.16], [-0.56, 0.16, -1.52]]}], "infrared_active_frequencies_cm-1": [68, 101, 105, 124, 167, 201, 206, 206, 251, 264, 529, 532], "permittivity_that_each_adds": [0.0, 0.06, 0.0, 0.17, 0.43, 0.25, 0.01, 0.08, 0.37, 0.17, 0.12, 0.26], "other_optical_frequencies_cm-1": [193, 198, 230], "highest_polar_longitudinal_frequency_cm-1": 543}, "ground_state": {"method": "r²SCAN", "program": "dft", "energy_above_hull_meV_per_atom": 36, "magnetic_order": "none"}, "notes_on_the_results": {"notes": ["The k-mesh may be coarse for the vibrations. It wasn't refined further, since a small error in their forces would change the static permittivity by under 4%.", "The least direct gap is only 1.29 eV in r²SCAN, whose gaps are usually too narrow, so the electronic permittivity and the figures that follow from it may be too large. In our tests r²SCAN's ε∞ was 7% above measurement in GaAs, but 29% in Cu₂O, whose band edge has d states.", "Of the 1.92 that the ions add to the mean permittivity, 0.43 comes from the vibration at 167 cm⁻¹ (kinetic energy 50% Cu and 42% Se), 0.37 from that at 251 cm⁻¹ (56% Se and 44% Ga) and 0.26 from that at 532 cm⁻¹ (94% B). The lowest vibration that adds 0.1 or more is at 124 cm⁻¹ (39% Cu, 34% Se and 25% Ga), and adds 0.17. The polar vibrations' mean frequency, weighted by what each adds and taken over inverse squares, is 205 cm⁻¹. That leaves out those under 124 cm⁻¹, which together add only 0.06.", "The lowest optical vibration's kinetic energy is 55% Cu and 38% Se, and the highest one's 94% B."], "on_the_method": {"known_error": "In our tests against measurements, in r²SCAN, electronic permittivities over 5, in transition metals' compounds, were typically 16% too high (12 crystals), and static ones under 20 in those compounds were 13% off (10, mostly measured at room temperature)."}}, "run_times": {"this_property": ["r²SCAN DFPT Γ-point phonons, permittivity and Born charges with their ground state (8 atoms, 128 k-points, 432-point k-mesh for the density and further k-points of its own for the field's response): 71 s on 16 vCPUs (AMD EPYC)."]}}